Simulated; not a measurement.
{"formula": "HfTiO4", "space_group": "Cmmm", "property": "surface energy and band edges", "of": {"face": "(0 1 0)", "termination": "O, with HfTiO2 at 1.25 Å beneath it as cut"}, "method": {"name": "r²SCAN on a slab, with HSE06 for the band edges that are marked so", "program": "dft", "known_error": "In our tests on ten faces, ionisation energies were on average 0.4 eV off in HSE06 and 0.8 in r²SCAN, and up to 1.1 and 1.7 too low (MgO), and seven faces' affinities 0.3 and 0.4 eV off on average, and up to 0.9 and 1.2; the surface energy is untested."}, "notes": ["The band edges are the crystal's own, and leave out the face's states in the gap.", "The cut breaks 9.7 Hf–O (2.09 Å) bonds per nm², for the two new faces together.", "The slab is bare and stoichiometric. A learned potential (PET-OMat) chose its cut and starting positions, from which r²SCAN relaxed it, with its middle held. A reconstruction may have been missed.", "The values leave out spin–orbit coupling.", "The remaining notes are on the crystal's structure and ground state.", "The gap in r²SCAN is typically 20 to 30% too narrow, by our tests."], "caution": "Some of these results are doubtful; see the notes after them.", "structure": {"cell": {"a": 6.633, "b": 6.692, "c": 3.101}, "sites": [["Hf", "2a", 0, 0, 0], ["Ti", "2c", 0.5, 0, 0.5], ["O", "4h", 0.205, 0, 0.5], ["O", "4i", 0, 0.3129, 0]], "relaxed_in": "r²SCAN", "starting_structure": "a calculated one from the Alexandria database", "slab": {"atoms": 42, "thickness_A": 23.4, "surface_cell": {"a": 3.1, "b": 6.63, "gamma": 90.0}}}, "values": {"surface_energy_J_per_m2": 0.99, "ionisation_energy_eV": 7.46, "electron_affinity_eV": 4.92, "ionisation_energy_hse06_eV": 8.24, "electron_affinity_hse06_eV": 4.5, "gap_at_face_eV": 2.41, "empty_surface_states_below_conduction_bottom_eV": 0.13, "tensile_surface_stress_averaged_over_directions_N_per_m": 1.5, "outer_atoms_move_out_from_slab_middle_A": {"O": 0.03}}, "ground_state": {"method": "r²SCAN", "program": "dft", "energy_above_hull_meV_per_atom": 61, "magnetic_order": "none"}, "notes_on_the_results": {"notes": ["The surface energy isn't converged with thickness: a thinner slab gives 1.13 J/m².", "Relaxed in a learned potential, the crystal itself gains a little by distorting, which may have lowered this surface energy by up to 0.08 J/m².", "The gap at the face isn't converged with thickness: a thinner slab's is at most 2.03 eV.", "The surface stress isn't converged with thickness: a thinner slab gives 0.7 N/m.", "The remaining notes are on the crystal's structure and ground state.", "Another structure of this formula, one from the Materials Project in space group P1, lies 32 meV per atom below the crystal."]}, "run_times": {"this_property": ["The learned potential PET-OMat, first guess at the structure, which DFT may not use (6 atoms): 9 s on 4 vCPUs (AMD EPYC).", "The learned potential PET-OMat, screening and relaxations of candidate slabs, 3 runs (at most 128 atoms): from 52 s (1 face) to 6.0 min (13 faces) on 16 vCPUs, summing to 7.8 min.", "r²SCAN relaxation in a fixed cell, 6 runs (cell with vacuum): from 8 s (30 atoms, 18 k-points, 5 steps) to 21 s (30 atoms, 24 k-points, 7 steps) on 16 vCPUs, summing to 91 s.", "r²SCAN single point, 10 runs: from 6 s (6 atoms, 224 k-points) to 29 s (42 atoms, 21 k-points, cell with vacuum) on 4 vCPUs (AMD EPYC), summing to 2.7 min.", "r²SCAN single point, 3 runs (cell with vacuum): from 11 s to 14 s (both of those: 30 atoms, 35 k-points) on 16 vCPUs (AMD EPYC), summing to 39 s.", "r²SCAN single point with band energies, 3 runs (cell with vacuum): from 19 s (42 atoms, 21 k-points, bands at 28 k-points) to 32 s (30 atoms, 35 k-points, bands at 37 k-points) on 16 vCPUs (AMD EPYC), summing to 73 s.", "r²SCAN single point with band energies, 2 runs (6 atoms, bands at 1 k-point): 6 s (128 k-points) and 6 s (147 k-points) on 4 vCPUs (AMD EPYC).", "HSE06 single point with band energies (6 atoms, 128 k-points, bands at 1 k-point): 6 s on 16 vCPUs (AMD EPYC).", "HSE06 single point, 3 runs (cell with vacuum): from 16 s (18 atoms, 12 k-points) to 22 s (30 atoms, 8 k-points) on 16 vCPUs (AMD EPYC), summing to 58 s.", "Together these used 3.5 vCPU-hours.", "These runs were for 3 cuts of its faces together."]}}